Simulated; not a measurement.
{"formula": "CuAuSeS3", "space_group": "P2_1/m", "property": "effective masses", "method": {"name": "r²SCAN without spin–orbit coupling or phonons, as the bare bands' conductivity masses, averaged over each edge's carriers at 300 K", "program": "The DFT code and BoltzTraP2 26.3.1"}, "notes": ["A carrier's mass is the harmonic mean over directions.", "The distance to the next band is the least at one k-point, among the states within 0.1 eV of the edge.", "Spin–orbit coupling on its heavy atoms can change the masses markedly.", "Coordinates of k are in the reciprocal axes of the conventional cell.", "The remaining notes are on the crystal's structure and ground state.", "r²SCAN puts Cu's and Ag's filled d levels too high, so such a compound's gap is typically 0.6 to 1.1 eV too narrow, and can close."], "caution": "Some of these results are doubtful; see the notes after them.", "values": {"electron_mass_mₑ": 0.6, "electron_masses_by_direction_mₑ": {"normal to the ab plane": 0.29, "along a": 0.82, "along b": 2.7}, "electron_density_of_states_mass_mₑ": 1.1, "effective_density_of_conduction_states_at_300_K_per_cm3": 2.8e+19, "conduction_bottom_at": "Γ", "distance_to_the_next_conduction_band_eV": 0.75, "hole_mass_mₑ": 0.83, "hole_masses_by_direction_mₑ": {"at 6° from [10−1]": 0.6, "along b": 0.94, "at 24° from [101]": 1.1}, "hole_density_of_states_mass_mₑ": 1.4, "effective_density_of_valence_states_at_300_K_per_cm3": 4e+19, "valence_top_at": "near k = (0.45, 0, 0.26)", "distance_to_the_next_valence_band_eV": 0.07}, "structure": {"cell": {"a": 4.467, "b": 7.074, "c": 7.73, "beta": 92.88}, "sites": [["Cu", "2e", 0.4449, 0.25, 0.3308], ["Au", "2a", 0, 0, 0], ["Se", "2e", 0.5637, 0.25, 0.6434], ["S", "2e", 0.6758, 0.25, 0.0745], ["S", "4f", 0.1239, 0.5052, 0.3034]], "relaxed_in": "r²SCAN", "starting_structure": "a calculated one from the Open Quantum Materials Database"}, "ground_state": {"method": "r²SCAN", "program": "dft", "energy_above_hull_meV_per_atom": 40, "magnetic_order": "none"}, "notes_on_the_results": {"notes": ["The gap of these bands, 0.46 eV, is well under HSE06's with spin–orbit coupling, 1.03, so a light band's mass is probably too light."], "on_the_method": {"known_error": "These bands' gap is far from HSE06's, which our tests don't cover, and a light band's mass can then be off by a factor of two or more."}}, "run_times": {"this_property": ["r²SCAN single point with band energies, 6 runs (12 atoms, 90 k-points): from 6 s (bands at 70 k-points) to 15 s (bands at 320 k-points) on 16 vCPUs (AMD EPYC), summing to 62 s.", "r²SCAN single point with band energies (12 atoms, 90 k-points, bands at 2 k-points): 12 s on 4 vCPUs (Intel Xeon).", "BoltzTraP2, band interpolation and Boltzmann transport (12 atoms, 5 bands, 647 irreducible k-points): 39 s on 4 vCPUs (AMD EPYC).", "Together these used 20 vCPU-minutes."]}}